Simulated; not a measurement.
{"formula": "PbPdSi(P2O7)2", "space_group": "P2_1/m", "property": "relaxed structure and formation energy", "method": {"name": "r²SCAN", "program": "our DFT code", "known_error": "On oxides and halides in our tests, it missed measured formation enthalpies by 0.07 eV per atom and volumes by 1% on average. Its competing phases and elements may have used any of our builds. Put on one zero, their energies agreed within 0.13 meV per atom in nine of ten, but about one magnetic run in fifty ended in another state."}, "notes": ["A learned potential took the relaxation's first steps, and DFT finished it. No distortion of lower symmetry was looked for, except any that an order of spins or orbitals brings, so the crystal may be unstable against one.", "The values with spin–orbit coupling rest on a further run, with no atom moved. All the others leave it out. In our tests on six compounds, our DFT code and VASP differed by 0.01 eV per atom on average in the coupling's effect on the formation energy.", "The hull is built from a list of measured and predicted phases of these elements, in the same method. Most of those were relaxed by a learned potential and then loosely by DFT, which in a few left the potential's cell as it was.", "In our tests the cohesive energies of 22 transition metals missed by 0.4 eV per atom on average, and a compound carries its elements' errors in proportion.", "Without spin–orbit coupling, which lowers free atoms of Tl, Pb, Bi and Po, the cohesive energy is too high.", "A label such as P1 counts that element's sites, in the structure's order.", "Our list of phases has no other structure of this formula, so none was compared.", "In our tests on compounds of Rh, Ir, Pd, Pt or Au with oxygen or a halogen, the gap in r²SCAN was typically 30 to 50% narrower than HSE06's, which may itself be too wide."], "values": {"formation_energy_eV_per_atom": -2.2, "energy_above_hull_meV_per_atom": 0, "cohesive_energy_eV_per_atom": 5.29, "band_gap_eV": 2.3, "gap_is_direct": false, "least_direct_gap_eV": 2.47, "density_g_per_cm3": 4.56, "volume_Å3_per_atom": 11.97, "magnetic_order": "none", "formation_energy_with_spin_orbit_eV_per_atom": -2.183, "band_gap_with_spin_orbit_eV": 2.28, "least_direct_gap_with_spin_orbit_eV": 2.45, "dimensions_of_bonding": 3, "is_polar": false, "nearest_neighbours_Å": {"P–O": 1.5, "Si–O": 1.74, "Pd–O": 2.0, "Pb–O": 2.46}, "neighbours": {"Pb": "10 O at 2.46 to 3.04 Å", "Pd": "4 O (2 at 2.00 and 2 at 2.01 Å) [PdO₄ square, angles 85 to 94°]", "Si": "6 O (2 at 1.74, 2 at 1.76 and 2 at 1.79 Å) [SiO₆ octahedron]", "P1 and P2": "4 O at 1.50 to 1.61 Å", "O1, O3 and O6": "1 P at 1.51 to 1.53 Å and 1 Si at 1.74 to 1.79 Å (P–O–Si 137 to 144°)", "O2 and O4": "1 P at 1.53 Å, 1 Pd at 2.00 to 2.01 Å (P–O–Pd 127 to 128°) and 1 Pb at 2.75 to 2.82 Å", "O5": "2 P at 1.59 and 1.61 Å (130° apart)", "O7": "1 P at 1.50 Å and 2 Pb at 2.46 and 2.98 Å"}, "shortest_distances_of_other_pairs_Å": {"Pb–P": 3.28, "Pb–Pd": 3.55}, "lowest_mixture_of_other_formulas": [{"formula": "PbPdP2O7", "space_group": "Pnma", "share_of_atoms": 0.524, "formation_energy_eV_per_atom": -1.913, "structure_is_from": "the Materials Project"}, {"formula": "SiP2O7", "space_group": "P2_1/c", "share_of_atoms": 0.476, "formation_energy_eV_per_atom": -2.508, "structure_is_from": "the Materials Project"}], "energy_above_that_mixture_meV_per_atom": -4}, "structure": {"cell": {"a": 4.613, "b": 17.258, "c": 6.457, "beta": 102.1}, "sites": [["Pb", "2e", 0.1152, 0.25, 0.8623], ["Pd", "2e", 0.6236, 0.25, 0.3571], ["Si", "2a", 0, 0, 0], ["P", "4f", 0.1203, 0.1232, 0.3518], ["P", "4f", 0.432, 0.0861, 0.7774], ["O", "4f", 0.0655, 0.5683, 0.8059], ["O", "4f", 0.0677, 0.6702, 0.5247], ["O", "4f", 0.1578, 0.074, 0.872], ["O", "4f", 0.314, 0.1716, 0.236], ["O", "4f", 0.3271, 0.0718, 0.5268], ["O", "4f", 0.3442, 0.522, 0.159], ["O", "4f", 0.4652, 0.6685, 0.1859]], "relaxed_in": "r²SCAN", "before_relaxation": {"source": "a calculated one from the Materials Project", "space_group": "P2_1/m", "cell": {"a": 4.657, "b": 17.408, "c": 6.535, "beta": 102.05}, "sites": [["Pb", "2e", 0.1029, 0.25, 0.8604], ["Pd", "2e", 0.6189, 0.25, 0.3574], ["Si", "2a", 0, 0, 0], ["P", "4f", 0.1165, 0.1228, 0.353], ["P", "4f", 0.4317, 0.0863, 0.7776], ["O", "4f", 0.0672, 0.5677, 0.8042], ["O", "4f", 0.0726, 0.6697, 0.5243], ["O", "4f", 0.1594, 0.0746, 0.8746], ["O", "4f", 0.3092, 0.1714, 0.2368], ["O", "4f", 0.3223, 0.0714, 0.528], ["O", "4f", 0.3442, 0.5225, 0.1594], ["O", "4f", 0.4658, 0.6689, 0.1878]]}}, "notes_on_the_results": {"notes": ["Through its 10 O, Pb shares edges with 2 Pb, 2 Pd and 2 P, and corners with 2 Si and 6 P. Through its 4 O, Pd shares edges with 2 Pb, and corners with 4 P. Through its 6 O, Si shares corners with 2 Pb and 6 P. Through its 4 O, P1 shares corners with 2 Pb, 2 Pd, 1 Si and 1 P (P–O–P 130°). Through its 4 O, P2 shares an edge with 1 Pb, and corners with 1 Pb, 2 Si and 1 P (P–O–P 130°).", "The formation energy is relative to fcc Pb, fcc Pd (ferromagnetic in r²SCAN, unlike the real metal; the moments lower that metal by about 10 meV per Pd atom), diamond Si, black P (measured enthalpies usually start from red P or else from white P, which lies higher) and O₂ molecules.", "The relaxed crystal is itself among the listed phases, one from the Materials Project, and the Materials Project or the COD lists a sample in its space group.", "No moments survive from a start with parallel spins.", "The band gap is indirect, from the zone-boundary point k = (0.5, 0, −0.5) to the zone-boundary point k = (0, 0, 0.5). The least direct gap lies at the zone-boundary point k = (0.5, 0, −0.5). Here k is in the reciprocal axes of the conventional cell."]}, "run_times": {"relaxation_and_ground_state": ["The learned potential PET-MAD, first guess at the structure, which DFT may not use (42 atoms): 15 s on 4 vCPUs (Intel Xeon).", "Our DFT code, r²SCAN single point, 2 runs (42 atoms): 12 s (20 k-points, spin-polarised) and 28 s (96 k-points) on 16 vCPUs (AMD EPYC).", "Our DFT code, r²SCAN single point (42 atoms, 12 k-points): 20 s on 4 vCPUs (AMD EPYC).", "Our DFT code, r²SCAN relaxation (42 atoms, 20 k-points, 6 steps): 17 s on 16 vCPUs (AMD EPYC).", "Our DFT code, r²SCAN single point with band energies, 3 runs (42 atoms, 20 k-points): from 14 s (bands at 10 k-points) to 23 s (bands at 61 k-points) on 16 vCPUs (AMD EPYC), summing to 56 s.", "Our DFT code, r²SCAN+SOC single point with band energies (42 atoms, 12 k-points, bands at 13 k-points): 28 s on 16 vCPUs (AMD EPYC).", "Together these used 40 vCPU-minutes."]}}